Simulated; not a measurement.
{"formula": "CsLiMoO4", "space_group": "P6_3", "property": "electric field gradients and quadrupole couplings", "method": {"name": "r²SCAN", "program": "dft", "known_error": "In our tests on 74 crystals, 83 quadrupole couplings of various elements lay typically 10% from the measured ones, and within 25% four times in five, though small ones can be far off."}, "notes": ["The gradients are for atoms at rest. Vzz is the tensor's principal value of largest size. A coupling is the size of eQVzz/h, for the isotope's tabulated quadrupole moment Q (Stone, IAEA, INDC(NDS)-0833, 2021). A site's number counts its element's sites in the structure's order.", "The remaining notes are on the crystal's structure and ground state.", "In a wide-gap oxide of Ti, V, Nb, Ta, Mo or W, the gap in r²SCAN is typically 0 to 15% below the measured edge of absorption, by our tests."], "caution": "The crystal's structure or ground state is in some doubt; see the notes after the results.", "values": {"sites": {"Cs": {"Vzz_1e21_V_per_m2": -3.52, "asymmetry": 0.0, "isotope": "133Cs", "quadrupole_coupling_size_MHz": 0.292, "highest_NQR_line_MHz": 0.063}, "Li": {"Vzz_1e21_V_per_m2": 0.018, "asymmetry": 0.0, "Vzz_axis": "along c (towards a neighbouring O)", "isotope": "7Li", "quadrupole_coupling_size_MHz": 0.018, "highest_NQR_line_MHz": 0.009}, "Mo": {"Vzz_1e21_V_per_m2": 1.19, "asymmetry": 0.0, "isotope": "95Mo", "quadrupole_coupling_size_MHz": 0.635, "highest_NQR_line_MHz": 0.19}, "O1": {"Vzz_1e21_V_per_m2": 1.56, "asymmetry": 0.0, "isotope": "17O", "quadrupole_coupling_size_MHz": 0.968, "highest_NQR_line_MHz": 0.29}, "O2": {"Vzz_1e21_V_per_m2": 1.51, "asymmetry": 0.38, "isotope": "17O", "quadrupole_coupling_size_MHz": 0.933, "highest_NQR_line_MHz": 0.272}}}, "structure": {"cell": {"a": 5.677, "c": 9.68}, "sites": [["Cs", "2a", 0, 0, 0], ["Li", "2b", "1/3", "2/3", 0.1694], ["Mo", "2b", "1/3", "2/3", 0.785], ["O", "2b", "1/3", "2/3", 0.9677], ["O", "6c", 0.0208, 0.393, 0.7265]], "relaxed_in": "r²SCAN", "starting_structure": "a calculated one from the Open Quantum Materials Database"}, "ground_state": {"method": "r²SCAN", "program": "dft", "energy_above_hull_meV_per_atom": 8, "magnetic_order": "none"}, "notes_on_the_results": {"notes": ["The remaining notes are on the crystal's structure and ground state.", "The crystal lies 8 meV per atom above another structure of this formula, one from OQMD in space group Cc."]}, "run_times": {"this_property": ["r²SCAN single point with electric field gradients (14 atoms, 196 k-points): 32 s on 4 vCPUs (Intel Xeon)."]}}